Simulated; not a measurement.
{"formula": "Ca6Au5Zn", "space_group": "Immm", "property": "plasma frequency and Fermi velocity", "method": {"name": "r²SCAN", "program": "The DFT code and BoltzTraP2 26.3.1", "known_error": "In our tests on 28 metals, its plasma frequencies missed the measured ones by 13% in the median and were mostly too high, most of all in the magnets Fe and FeSn, at 1.7 and 2.6 times the measured."}, "notes": ["BoltzTraP2 interpolated the bands from 2236 irreducible k-points. The sums over the Fermi surface are at 300 K, without spin–orbit coupling. The plasma frequency is Drude's, unscreened. All electrons are taken to have one mean free path λ, which isn't calculated. Correlations that make electrons heavier are left out."], "values": {"plasma_frequency_eV": 5.53, "rms_fermi_velocity_1e5_m_per_s": 6.38, "resistivity_times_mean_free_path_1e-16_ohm_m2": 11.5, "lowest_plasma_frequency_eV": 5.13, "highest_plasma_frequency_eV": 5.84, "resistivity_times_mean_free_path_along_best_axis_1e-16_ohm_m2": 10.2, "resistivity_times_mean_free_path_along_worst_axis_1e-16_ohm_m2": 13.2}, "structure": {"cell": {"a": 5.113, "b": 7.204, "c": 15.329}, "sites": [["Ca", "4g", 0, 0.2462, 0], ["Ca", "8l", 0, 0.2517, 0.3317], ["Au", "2b", 0, 0.5, 0.5], ["Au", "4i", 0, 0, 0.1674], ["Au", "4j", 0.5, 0, 0.3392], ["Zn", "2c", 0.5, 0.5, 0]], "relaxed_in": "r²SCAN", "starting_structure": "a calculated one from the Alexandria database"}, "ground_state": {"method": "r²SCAN", "program": "dft", "energy_above_hull_meV_per_atom": 50, "magnetic_order": "none"}, "notes_on_the_results": {"notes": ["The plasma frequency is 5.84 eV along b, 5.61 along a and 5.13 along c, with a root mean square of 5.53. On their own k-mesh, these sums have 0.68 states per eV and atom at the Fermi level.", "The resistivity times λ is 10.2 × 10⁻¹⁶ Ω m² along b, 11.4 along a and 13.2 along c, with a harmonic mean of 11.5.", "The remaining notes are on the crystal's structure and ground state.", "The crystal's relaxation began in space group C2/m with 12 atoms in the primitive cell, and ended within 0.03 Å of the higher symmetry of space group Immm."]}, "run_times": {"this_property": ["r²SCAN single point with band energies, 11 runs (12 atoms, 160 k-points): from 12 s (bands at 50 k-points) to 46 s (bands at 903 k-points) on 16 vCPUs (AMD EPYC), summing to 6.0 min.", "BoltzTraP2, band interpolation and Boltzmann transport, 5 runs (12 atoms, 8 bands): from 8 s (50 irreducible k-points) to 50 s (2,236 irreducible k-points) on 4 vCPUs (AMD EPYC), summing to 1.7 min.", "Together these used 1.7 vCPU-hours."]}}